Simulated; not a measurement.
{"formula": "CaZnSiO4·H2O", "space_group": "Cc", "property": "electronic permittivity and Born charges", "method": {"name": "HSE06 perturbation theory, with the ions held, on the structure from r²SCAN", "program": "dft", "known_error": "In our tests of HSE06 on 19 crystals without moments, the electronic permittivity was typically 2% from the measured one, and at worst 35% too low, but no tested crystal was molecular or hydrogen-bonded."}, "notes": ["The indices and the reflectance, at normal incidence, hold well below the gap and above the vibrations, and the polarisability is by Clausius and Mossotti's relation. A single permittivity is a mean over directions, and the single index and the reflectance follow from the mean electronic permittivity. The principal indices are listed lowest first, and the birefringence is their spread.", "Tensors have x along a and y in the plane of a and b, and a Born tensor is that of the atom at its site's listed position, with a row for each direction of the field. An element's sites are numbered in the structure's order.", "The structure's stability wasn't tested in HSE06.", "The remaining notes are on the crystal's structure and ground state.", "The gap in r²SCAN is typically 20 to 30% too narrow, by our tests."], "values": {"electronic_permittivity": 2.75, "refractive_index": 1.66, "principal_refractive_indices": [1.655, 1.657, 1.659], "birefringence": 0.004, "reflectance_below_the_gap": 0.061, "electronic_polarisability_Å3_per_formula_unit": 9.38, "electronic_permittivity_tensor": [[2.74, 0, 0], [0, 2.75, 0], [0, 0, 2.75]], "born_charges_e": [{"site": "Ca", "mean": 2.38, "tensor": [[2.3, 0.01, 0.05], [0, 2.35, 0.13], [0.03, 0.06, 2.49]]}, {"site": "Zn", "mean": 2.05, "tensor": [[1.98, 0.1, 0.1], [0.17, 2.08, 0.11], [0.07, 0, 2.08]]}, {"site": "H1", "mean": 0.63, "tensor": [[0.4, 0.19, -0.16], [0.16, 0.68, -0.42], [-0.11, -0.36, 0.79]]}, {"site": "H2", "mean": 0.71, "tensor": [[1.01, -0.48, 0.22], [-0.55, 0.75, -0.16], [0.22, -0.14, 0.38]]}, {"site": "Si", "mean": 3.02, "tensor": [[3.13, -0.16, -0.25], [0.01, 2.93, -0.09], [-0.21, 0.02, 3.01]]}, {"site": "O1", "mean": -1.9, "tensor": [[-1.85, -0.08, 0.15], [-0.16, -2.33, 0.11], [0.13, 0.09, -1.52]]}, {"site": "O2", "mean": -1.84, "tensor": [[-1.35, -0.13, -0.04], [-0.18, -1.67, 0.24], [-0.01, 0.24, -2.49]]}, {"site": "O3", "mean": -1.33, "tensor": [[-1.41, 0.09, -0.01], [0.2, -1.35, 0.23], [-0.04, 0.18, -1.22]]}, {"site": "O4", "mean": -1.86, "tensor": [[-1.85, 0.47, 0.14], [0.36, -1.75, -0.41], [0.11, -0.44, -2.0]]}, {"site": "O5", "mean": -1.87, "tensor": [[-2.37, 0.14, -0.19], [0.15, -1.71, 0.03], [-0.19, 0.03, -1.52]]}]}, "measured": ["Measured: refractive index 1.667 (clinohedrite, at 589 nm, single value for biaxial crystal).", "Measured: size of the birefringence 0.007 (clinohedrite, single crystal, at 589 nm)."], "structure": {"cell": {"a": 5.111, "b": 15.859, "c": 5.413, "beta": 103.27}, "sites": [["Ca", "4a", 0, 0.0726, 0], ["Zn", "4a", 0.1545, 0.2495, 0.3603], ["H", "4a", 0.2994, 0.0826, 0.5793], ["H", "4a", 0.4717, 0.0125, 0.7533], ["Si", "4a", 0.1647, 0.3619, 0.8788], ["O", "4a", 0.2563, 0.4547, 0.8063], ["O", "4a", 0.2809, 0.3405, 0.1774], ["O", "4a", 0.293, 0.0418, 0.7153], ["O", "4a", 0.2911, 0.2927, 0.7068], ["O", "4a", 0.3365, 0.1438, 0.3112]], "relaxed_in": "r²SCAN", "starting_structure": "a measured one from the Crystallography Open Database"}, "ground_state": {"method": "r²SCAN", "program": "dft", "energy_above_hull_meV_per_atom": 0, "magnetic_order": "none"}, "run_times": {"this_property": ["HSE06 single point (20 atoms, 12 k-points): 6 s on 16 vCPUs (AMD EPYC).", "HSE06 DFPT permittivity and Born charges with their ground state (20 atoms, 12 k-points, further k-points of its own for the field's response): 46 s on 16 vCPUs (AMD EPYC).", "Together these used 14 vCPU-minutes."]}}